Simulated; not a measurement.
{"material": "amorphous Si₁₁Te₈₉", "family": "selector and phase-change alloys", "design": {"base": "Te", "second": "Si", "second_percent": 11, "third": null, "third_percent": 0, "fourth": null, "fourth_percent": 0}, "nominal_atomic_percent": {"Si": 11.0, "Te": 89.0}, "method": "One cell of this glass, which learned potentials quenched from the melt and DFT then relaxed. One cell's values scatter about the glass's. The melts were cooled under a load, which was chosen to bring six trial glasses near their measured densities. So fast a quench leaves more disorder than a real glass has, and the composition may really crystallise or unmix. VASP then calculated the cells in r²SCAN+rVV10 at one k-point, without spin. A learned potential proposes how the ions follow a strain or a field, and directions in which it slides are pinned. That can leave one cell's modulus a fifth too high. The moduli are Voigt's averages, an upper bound. Neighbours are counted within 0.4 Å of the sum of their covalent radii but not across four-membered rings, and their means are over the atoms. The mean bond length averages each kind of bond's median. The formation energy is from the elements' crystals and molecules, with no correction. The electrons' responses are plain r²SCAN's. The spectrum is of independent electrons on a finer mesh, with the empty bands raised by HSE06's shift. Tauc's line is fitted where α is 100,000 to 400,000 per cm. The index is at 1550 nm, from that spectrum alone. The index leaves out the defects' absorption, below the Tauc gap or under 0.25 eV in r²SCAN. A nearly gapless cell's index can be a fifth from the others'.", "check_against_measurements": {"summary": "Against measurements on chalcogenide films and glasses, this method's mean error, and its root-mean-square error in a change, were: density 3% low and 4% (32 cases, and 1 with no value); Young's modulus 14% low and 20% (32 cases); index 7% high and 11% (18 cases); dielectric constant κ 4% high and 24% (8 cases, and 2 with no value); Tauc gap 22% low and 29% (27 cases). Over amorphous materials of all sorts, they were 1% high and 2% for 50 bond lengths, and 1% high and 13% for 53 coordination numbers. Between like materials the Tauc gap did no better than predicting no change. There were too few cases to judge dielectric constant κ. No formation energy or thermal conductivity was compared.", "properties": {"density": {"bar": "met", "least_change_taken_as_resolved": "10%"}, "Young's modulus": {"bar": "missed, with an error in a change of 20%, against a bar of 13% and 44% for predicting no change", "least_change_taken_as_resolved": "22%"}, "refractive index": {"bar": "missed, with an error in a change of 11%, against a bar of 3.5% and 22% for predicting no change", "least_change_taken_as_resolved": "13%"}, "mean bond length": {"bar": "missed, with an error in a change of 2.7% among films, against a bar of 2% and 22% for predicting no change", "least_change_taken_as_resolved": "4%"}, "mean coordination number": {"bar": "missed, with an error in a change of 13% (15% among films), against a bar of 10% and 69% for predicting no change", "least_change_taken_as_resolved": "17%"}}, "failed": {"Tauc gap, between like materials": "an error in a change of 29%, against a bar of 9% and 24% for predicting no change"}}, "atoms_in_the_cell": {"Si": 11, "Te": 89}, "density_g_per_cm3": 5.28, "youngs_modulus_gpa": 18.088, "mean_coordination": 2.42, "mean_bond_length_angstrom": 2.751, "formation_energy_ev_per_atom": 0.09, "bulk_modulus_gpa": 14.625, "shear_modulus_gpa": 6.99, "failures": [], "structure_from_the_learned_potential": {"cubic_cell_side_angstrom": 15.235, "positions_angstrom": {"Si": [[7.97, 7.092, 7.392], [7.174, 7.496, 0.495], [8.955, 8.495, 13.001], [10.339, 13.451, 4.615], [11.538, 0.919, 15.161], [10.75, 0.84, 2.129], [2.937, 11.056, 5.079], [5.657, 9.49, 7.571], [4.768, 1.701, 0.6], [0.248, 8.449, 8.562], [7.697, 7.277, 9.723]], "Te": [[3.362, 14.971, 12.53], [4.662, 12.41, 3.86], [12.917, 3.646, 3.454], [0.534, 0.925, 9.32], [12.514, 10.294, 2.687], [13.286, 14.278, 8.242], [0.948, 7.388, 14.332], [9.478, 4.093, 9.245], [7.219, 0.919, 5.042], [9.225, 13.584, 12.629], [2.48, 14.229, 8.697], [3.023, 12.52, 11.301], [0.137, 1.242, 6.087], [4.803, 7.861, 14.898], [5.17, 3.859, 7.237], [0.853, 4.328, 2.951], [0.165, 12.089, 8.189], [12.052, 7.024, 8.069], [10.738, 9.602, 14.408], [12.834, 9.251, 12.431], [11.726, 11.587, 5.61], [10.178, 2.895, 3.474], [5.025, 15.031, 6.181], [8.141, 9.868, 0.78], [6.033, 2.989, 14.093], [0.865, 3.808, 6.84], [12.857, 7.109, 1.352], [7.895, 2.978, 0.998], [9.483, 9.06, 6.902], [14.643, 13.611, 0.983], [1.967, 9.216, 10.201], [12.25, 14.635, 3.509], [9.849, 8.261, 10.659], [6.911, 9.957, 13.21], [6.055, 14.233, 12.987], [4.491, 1.417, 8.501], [2.604, 15.08, 3.413], [3.162, 11.127, 13.835], [3.596, 10.962, 7.526], [13.993, 1.369, 14.988], [6.896, 6.329, 2.675], [2.948, 4.121, 5.07], [7.698, 0.886, 9.665], [13.347, 3.059, 9.182], [11.453, 1.449, 7.923], [0.323, 7.41, 1.888], [9.606, 9.338, 3.309], [9.896, 2.353, 13.945], [8.648, 12.599, 2.99], [8.53, 6.223, 14.069], [0.316, 1.516, 3.269], [7.216, 4.939, 10.546], [5.765, 8.88, 10.049], [11.424, 13.749, 14.337], [2.317, 1.938, 0.01], [9.139, 14.621, 6.532], [2.24, 14.018, 0.826], [12.611, 6.584, 5.399], [7.482, 11.005, 6.754], [1.688, 6.593, 11.316], [11.049, 12.584, 8.191], [5.287, 14.487, 0.751], [1.262, 7.62, 6.386], [13.482, 9.937, 8.336], [15.045, 12.627, 11.675], [8.479, 15.085, 1.611], [0.513, 11.897, 5.101], [2.521, 4.654, 14.412], [3.796, 5.932, 1.481], [13.377, 5.046, 12.906], [14.484, 6.41, 9.64], [9.645, 6.565, 3.113], [10.294, 0.101, 10.536], [4.546, 10.294, 1.91], [6.654, 13.641, 10.222], [3.555, 3.107, 10.99], [13.072, 4.357, 0.652], [14.854, 0.12, 12.031], [14.276, 8.73, 4.896], [8.969, 4.948, 6.572], [0.663, 3.732, 12.099], [3.129, 8.823, 3.918], [11.828, 2.977, 11.779], [5.484, 2.755, 2.777], [12.345, 11.788, 11.539], [5.73, 7.342, 6.241], [3.608, 5.293, 9.265], [0.551, 10.152, 13.865], [0.074, 11.139, 2.198]]}}, "structure_relaxed_by_dft": {"cubic_cell_side_angstrom": 15.423, "positions_angstrom": {"Si": [[8.159, 7.229, 7.485], [7.143, 7.55, 0.543], [9.044, 8.741, 13.185], [10.707, 13.498, 4.542], [11.636, 0.933, 15.356], [10.909, 0.946, 2.173], [2.956, 11.076, 5.201], [5.803, 9.584, 7.668], [4.785, 1.699, 0.754], [0.215, 8.432, 8.726], [7.913, 7.462, 9.851]], "Te": [[3.379, 15.094, 12.706], [4.52, 12.503, 3.837], [13.093, 3.888, 3.53], [0.562, 0.988, 9.404], [12.667, 10.67, 2.711], [13.45, 14.57, 8.258], [0.941, 7.61, 14.58], [9.963, 4.494, 9.566], [6.727, 0.639, 4.444], [9.323, 13.739, 12.898], [2.37, 14.464, 8.684], [3.023, 12.663, 11.455], [0.145, 1.191, 5.965], [4.698, 7.739, 15.29], [5.194, 3.625, 7.547], [1.179, 4.29, 3.126], [0.314, 12.238, 8.238], [12.138, 7.468, 8.348], [10.753, 10.048, 14.54], [12.783, 9.879, 12.61], [12.172, 11.612, 5.416], [10.426, 3.048, 3.513], [4.916, 15.125, 6.29], [7.895, 10.012, 0.756], [5.998, 3.104, 14.476], [0.759, 3.696, 6.886], [12.902, 7.309, 1.15], [8.217, 3.025, 0.786], [9.627, 9.206, 6.659], [14.827, 14.0, 0.843], [2.104, 9.081, 10.205], [12.483, 14.91, 3.446], [10.005, 8.491, 10.869], [6.935, 10.084, 13.395], [6.155, 14.482, 13.142], [4.781, 1.19, 8.792], [2.484, 15.148, 3.496], [3.192, 11.323, 14.001], [3.716, 11.006, 7.63], [14.032, 1.539, 15.12], [7.202, 6.242, 2.665], [3.077, 3.894, 5.335], [8.058, 0.753, 9.812], [13.374, 3.363, 9.244], [11.725, 1.435, 8.124], [0.096, 7.732, 1.836], [9.558, 9.406, 3.399], [9.952, 2.302, 14.014], [8.902, 12.783, 2.978], [8.663, 6.469, 14.262], [0.381, 1.62, 3.134], [7.453, 5.076, 10.582], [5.952, 9.038, 10.18], [11.523, 13.924, 14.627], [2.349, 1.88, 15.418], [9.544, 14.55, 6.529], [2.299, 14.204, 0.839], [12.502, 6.344, 5.737], [7.603, 11.131, 6.825], [1.663, 6.501, 11.444], [11.114, 12.926, 8.238], [5.365, 14.689, 0.758], [1.209, 7.515, 6.555], [13.647, 9.968, 8.393], [15.218, 12.807, 11.572], [8.58, 15.409, 1.78], [0.563, 11.941, 5.377], [2.408, 4.658, 14.722], [3.721, 5.773, 1.657], [13.672, 5.169, 13.161], [14.545, 6.542, 10.006], [9.962, 6.799, 2.785], [10.522, 0.054, 10.934], [4.326, 10.318, 1.914], [6.86, 13.79, 10.44], [3.532, 2.899, 11.211], [13.315, 4.447, 0.667], [15.207, 0.121, 12.003], [14.43, 8.157, 4.967], [9.19, 5.048, 6.802], [0.744, 3.67, 12.317], [3.041, 8.844, 3.982], [12.024, 3.306, 11.874], [5.564, 2.786, 2.992], [12.393, 12.336, 11.35], [5.882, 7.396, 6.403], [3.606, 5.17, 9.575], [0.62, 10.328, 13.903], [15.27, 11.458, 2.117]]}}, "run_times": ["melt and quench on a learned NEP in LAMMPS, and an anneal on PET-MAD-S 1.6, 6 runs (100 atoms): 1,005 to 1,148 s each on 4 vCPUs (AMD EPYC).", "r²SCAN+rVV10 relaxation in VASP, 6 runs (100 atoms): 1,029 to 2,145 s each on 16 vCPUs (AMD EPYC, Intel Xeon).", "a step, with no result, 4 runs: 82 to 144 s each on 16 vCPUs (AMD EPYC, Intel Xeon).", "r²SCAN+rVV10 elastic constants in VASP, 6 runs (100 atoms): 1,068 to 2,485 s each on 16 vCPUs (AMD EPYC, Intel Xeon).", "HSE06 levels in VASP, 4 runs (100 atoms): 178 to 232 s each on 16 vCPUs (AMD EPYC, Intel Xeon).", "r²SCAN optical spectrum in VASP, 4 runs (100 atoms): 479 to 657 s each on 16 vCPUs (AMD EPYC, Intel Xeon)."]}